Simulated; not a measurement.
{"formula": "CrPt6Cu", "space_group": "P4/mmm", "property": "relaxed structure and formation energy", "method": {"name": "r²SCAN", "program": "our DFT code", "known_error": "On magnetic metals in our tests, it missed measured formation enthalpies by 0.08 eV per atom and volumes by 2% on average. Its competing phases and elements may have used any of our builds. Put on one zero, their energies agreed within 0.13 meV per atom in nine of ten, but about one magnetic run in fifty ended in another state."}, "notes": ["A learned potential took the relaxation's first steps, and DFT finished it. No distortion of lower symmetry was looked for, except any that an order of spins or orbitals brings, so the crystal may be unstable against one.", "The values with spin–orbit coupling rest on a further run, with no atom moved and the spins started along c. All the others leave it out. In our tests on six compounds, our DFT code and VASP differed by 0.01 eV per atom on average in the coupling's effect on the formation energy.", "The hull is built from a list of measured and predicted phases of these elements, in the same method. Most of those were relaxed by a learned potential and then loosely by DFT, which in a few left the potential's cell as it was.", "In our tests the cohesive energies of 22 transition metals missed by 0.4 eV per atom on average, and a compound carries its elements' errors in proportion.", "The states at the Fermi level are averaged over about 0.1 eV.", "A label such as Pt1 counts that element's sites, in the structure's order.", "The formation energy is relative to antiferromagnetic bcc Cr, fcc Pt and fcc Cu.", "Our list of phases has no other structure of this formula, so none was compared.", "r²SCAN puts the magnetic metals Cr, Fe and Co too low in energy beside many of their compounds, so one that has been made can seem unstable, most of all where that element is among its competing phases. In our tests, the formation energies of CoSb, Co₂P, Zr₂Co, HfCo₂, FeGe, FeSi and Cr₃Si lay about 0.1 to 0.2 eV per atom above measured ones, but those of Pt's alloys with Cr or Fe (CrPt₃, FePt, FePt₃ and Fe₃Pt) lay about as far below.", "r²SCAN can give a metal moments that are too large, or that the real one lacks, and can choose the wrong order."], "values": {"formation_energy_eV_per_atom": -0.243, "energy_above_hull_meV_per_atom": 0, "cohesive_energy_eV_per_atom": 5.43, "band_gap_eV": 0.0, "states_at_fermi_level_per_eV_per_atom": 1.08, "unenhanced_sommerfeld_coefficient_mJ_per_K2_per_mol_of_atoms": 2.56, "density_g_per_cm3": 18.3, "volume_Å3_per_atom": 14.59, "magnetic_order": "antiferromagnetic", "kind_of_order_is_decided_in_this_method": true, "net_moment_μB_per_formula_unit": 0.0, "formation_energy_with_spin_orbit_eV_per_atom": -0.228, "band_gap_with_spin_orbit_eV": 0.0, "states_at_fermi_level_with_spin_orbit_per_eV_per_atom": 1.07, "dimensions_of_bonding": 3, "is_polar": false, "nearest_neighbours_Å": {"Cr–Pt": 2.74, "Pt–Cu": 2.74, "Pt–Pt": 2.74}, "neighbours": {"Cr": "12 Pt (8 at 2.74 and 4 at 2.75 Å) [cuboctahedron]", "Pt1": "8 Pt at 2.74 Å and 4 Cr at 2.75 Å [cuboctahedron]", "Pt2": "8 Pt at 2.74 Å and 4 Cu at 2.75 Å [cuboctahedron]", "Pt3": "2 Cr at 2.74 Å, 8 Pt (4 at 2.74 and 4 at 2.75 Å) and 2 Cu at 2.74 Å [cuboctahedron]", "Cu": "12 Pt (8 at 2.74 and 4 at 2.75 Å) [cuboctahedron]"}, "shortest_distances_of_other_pairs_Å": {"Cr–Cu": 3.87, "Cr–Cr": 3.89, "Cu–Cu": 3.89}, "lowest_mixture_of_other_formulas": [{"formula": "Cr2Pt9Cu", "space_group": "P4/mmm", "share_of_atoms": 0.75, "formation_energy_eV_per_atom": -0.27, "structure_is_from": "Alexandria"}, {"formula": "Pt3Cu", "space_group": "Cmmm", "share_of_atoms": 0.25, "formation_energy_eV_per_atom": -0.141, "structure_is_from": "Alexandria"}], "energy_above_that_mixture_meV_per_atom": -5}, "structure": {"cell": {"a": 3.886, "c": 7.73}, "sites": [["Cr", "1a", 0, 0, 0], ["Pt", "1c", 0.5, 0.5, 0], ["Pt", "1d", 0.5, 0.5, 0.5], ["Pt", "4i", 0, 0.5, 0.2496], ["Cu", "1b", 0, 0, 0.5]], "relaxed_in": "r²SCAN", "before_relaxation": {"source": "a calculated one from the Alexandria database", "space_group": "P4/mmm", "cell": {"a": 3.917, "c": 7.778}, "sites": [["Cr", "1a", 0, 0, 0], ["Pt", "1c", 0.5, 0.5, 0], ["Pt", "1d", 0.5, 0.5, 0.5], ["Pt", "4i", 0, 0.5, 0.2479], ["Cu", "1b", 0, 0, 0.5]]}}, "notes_on_the_results": {"notes": ["The relaxed crystal is itself among the listed phases, one from Alexandria."]}, "run_times": {"relaxation_and_ground_state": ["The learned potential PET-OMat, first guess at the structure, which DFT may not use (8 atoms): 13 s on 4 vCPUs (AMD EPYC).", "Our DFT code, r²SCAN single point, 10 runs: from 6 s (8 atoms, 294 k-points, light settings) to 42 s (16 atoms, 196 k-points, spin-polarised, light settings) on 4 vCPUs, summing to 4.1 min.", "Our DFT code, r²SCAN single point, 3 runs (16 atoms, spin-polarised): from 25 s (150 k-points, light settings) to 46 s (192 k-points, light settings) on 16 vCPUs (Intel Xeon), summing to 1.9 min.", "Our DFT code, r²SCAN relaxation, 3 runs (spin-polarised): from 22 s (8 atoms, 810 k-points, 4 steps) to 63 s (16 atoms, 392 k-points, 4 steps) on 16 vCPUs (Intel Xeon), summing to 1.9 min.", "Our DFT code, r²SCAN single point (16 atoms, 392 k-points, spin-polarised): 3.8 min on 16 vCPUs (Intel Xeon).", "Our DFT code, r²SCAN relaxation (16 atoms, 392 k-points, spin-polarised, 4 steps): 9.7 min on 16 vCPUs (Intel Xeon).", "Our DFT code, r²SCAN single point with band energies (16 atoms, 392 k-points, bands at 111 k-points, spin-polarised): 65 s on 16 vCPUs (Intel Xeon).", "Our DFT code, r²SCAN single point with density of states (16 atoms, 98 k-points, 784-point k-mesh for the density of states, spin-polarised): 20 s on 16 vCPUs (Intel Xeon).", "Our DFT code, r²SCAN+SOC single point with density of states (16 atoms, 98 k-points, 784-point k-mesh for the density of states): 2.4 min on 16 vCPUs (Intel Xeon).", "Together these used 5.9 vCPU-hours."]}}